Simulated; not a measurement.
{"formula": "VPd12Ag3", "space_group": "P4/mmm", "property": "orbital make-up of the electronic states", "method": {"name": "r²SCAN, with Löwdin's projections of the states", "program": "our DFT code", "known_error": "In our tests on 61 crystals, our DFT code and VASP agreed within 0.05 eV on a centre and 1 point on a share nine times in ten, but another choice of orbitals often changes a share by 10 to 60% of itself, and typically moves a centre by 0.1 eV, or by 0.3 for an early metal's d and 0.7 for a metal's p."}, "notes": ["Our DFT code projects the states on free atoms' orbitals, made orthogonal by Löwdin's method, and our own script averages over energy, so counts and shares are approximate.", "A shell's centre is the mean energy of the middle 80% of its filled states, over all its element's atoms, and its marks are the means around their 10% and 90% points. Its count includes its share of the bonds, so a formally empty shell has one too.", "Energies are from the Fermi level, and states are counted down to −12 eV, or −17 for V 3d. A shell may have gaps between its marks, so its centre is a mean and needn't be a level. Weight in a distant band can pull a mark far out, and the centre too.", "Densities of states are of both spins, and are converged to about 5%, except beside narrow peaks and in dips. Those at the Fermi level are averaged over about 0.1 eV, so beside a steep edge they take in its tail.", "The rest of the states lies in shells that aren't named, such as most elements' outer s, or in no orbital, as between the atoms. Most metals' empty p shells aren't projected on, so their neighbours' counts and shares take in part of that weight.", "The remaining notes are on the crystal's structure and ground state.", "r²SCAN can give a metal moments that are too large, or that the real one lacks, and can choose the wrong order."], "structure": {"cell": {"a": 3.93, "c": 15.757}, "sites": [["V", "1a", 0, 0, 0], ["Pd", "1c", 0.5, 0.5, 0], ["Pd", "1d", 0.5, 0.5, 0.5], ["Pd", "2h", 0.5, 0.5, 0.246], ["Pd", "4i", 0, 0.5, 0.1178], ["Pd", "4i", 0, 0.5, 0.3737], ["Ag", "1b", 0, 0, 0.5], ["Ag", "2g", 0, 0, 0.2471]], "relaxed_in": "r²SCAN", "starting_structure": "a calculated one from the Alexandria database"}, "values": {"filled_shells": {"V 3d": {"electrons_per_atom": 3.7, "centre_eV": -2.07, "lower_mark_eV": -4.6, "upper_mark_eV": -0.2}, "Pd 4d": {"electrons_per_atom": 9.3, "centre_eV": -2.47, "lower_mark_eV": -4.7, "upper_mark_eV": -0.6}, "Ag 4d": {"electrons_per_atom": 9.8, "centre_eV": -4.23, "lower_mark_eV": -5.2, "upper_mark_eV": -1.8}}, "states_at_the_fermi_level_per_eV_per_atom": 1.07, "mean_states_per_eV_per_atom_in_ranges_from_the_fermi_level": {"−1.5 to 0 eV": 1.63, "−0.3 to 0 eV": 1.27, "0 to 0.3 eV": 0.75, "0 to 1.5 eV": 0.49}, "shares_at_the_fermi_level_percent": {"Pd 4d": 81, "V 3d": 9, "Ag 4d": 2, "the rest": 8}, "states_at_the_fermi_level_per_eV_per_atom_of_its_element": {"V 3d": 1.53, "Pd 4d": 1.16, "Ag 4d": 0.089}}, "ground_state": {"method": "r²SCAN", "program": "our DFT code", "energy_above_hull_meV_per_atom": 25, "magnetic_order": "antiferromagnetic"}, "notes_on_the_results": {"notes": ["Within 1.5 eV of the Fermi level the density of states, per eV and atom and averaged over about 0.1 eV, is highest (2.15) at −0.75 eV. Within 1.5 eV of the Fermi level it is lowest (0.30) at +0.95 eV."]}, "run_times": {"this_property": ["Our DFT code, r²SCAN single point with density of states (32 atoms, 147 k-points, 720-point k-mesh for the density of states, spin-polarised): 9.9 min on 16 vCPUs (Intel Xeon)."]}}